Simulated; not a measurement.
{"formula": "Cu3ZrSe4", "space_group": "Amm2", "property": "relaxed structure and formation energy", "method": {"name": "r²SCAN", "program": "dft", "known_error": "On compounds other than oxides and halides in our tests, it missed measured formation enthalpies by 0.06 eV per atom and volumes by 1.6% on average. Its competing phases and elements may have used any of our builds. Put on one zero, their energies agreed within 0.13 meV per atom in nine of ten, but about one magnetic run in fifty ended in another state."}, "notes": ["A learned potential took the relaxation's first steps, and DFT finished it. No distortion of lower symmetry was looked for, except any that an order of spins or orbitals brings, so the crystal may be unstable against one.", "The hull is built from a list of measured and predicted phases of these elements, in the same method. Most of those were relaxed by a learned potential and then loosely by DFT, which in a few left the potential's cell as it was.", "In our tests the cohesive energies of 22 transition metals missed by 0.4 eV per atom on average, and a compound carries its elements' errors in proportion.", "The states at the Fermi level are averaged over about 0.1 eV.", "A label such as Cu1 counts that element's sites, in the structure's order.", "The formation energy is relative to fcc Cu, ω-Zr (lower in r²SCAN than its usual form) and trigonal Se.", "Our list of phases has no other structure of this formula, so none was compared."], "values": {"formation_energy_eV_per_atom": -0.637, "energy_above_hull_meV_per_atom": 80, "cohesive_energy_eV_per_atom": 4.07, "band_gap_eV": 0.0, "states_at_fermi_level_per_eV_per_atom": 0.47, "unenhanced_sommerfeld_coefficient_mJ_per_K2_per_mol_of_atoms": 1.11, "density_g_per_cm3": 5.96, "volume_Å3_per_atom": 20.8, "magnetic_order": "none", "dimensions_of_bonding": 3, "is_polar": true, "nearest_neighbours_Å": {"Cu–Se": 2.36, "Zr–Se": 2.62}, "neighbours": {"Cu1": "4 Se (2 at 2.36 and 2 at 2.37 Å) and 1 Zr at 3.30 Å [CuSe₄ tetrahedron, angles 98 to 113°]", "Cu2": "4 Se (2 at 2.37, 1 at 2.46 and 1 at 2.58 Å) [CuSe₄ tetrahedron, angles 101 to 127°]", "Zr": "6 Se (2 at 2.62, 2 at 2.72 and 2 at 2.80 Å) and 1 Cu at 3.30 Å [ZrSe₆ octahedron]", "Se1": "2 Cu at 2.46 Å (102° apart) and 2 Zr at 2.72 Å", "Se2": "4 Cu (2 at 2.36 and 2 at 2.58 Å) and 2 Zr at 2.80 Å", "Se3": "3 Cu at 2.37 Å and 1 Zr at 2.62 Å"}, "shortest_distances_of_other_pairs_Å": {"Cu–Cu": 3.73, "Zr–Zr": 3.93}, "lowest_mixture_of_other_formulas": [{"formula": "Cu2ZrSe3", "space_group": "C2/m", "share_of_atoms": 0.75, "formation_energy_eV_per_atom": -0.888, "structure_is_by_analogy": true}, {"formula": "CuSe", "space_group": "P-3m1", "share_of_atoms": 0.25, "formation_energy_eV_per_atom": -0.203, "structure_is_from": "our own calculations"}], "energy_above_that_mixture_meV_per_atom": 80}, "structure": {"cell": {"a": 3.927, "b": 8.828, "c": 9.599}, "sites": [["Cu", "2a", 0, 0, 0], ["Cu", "4e", 0.5, 0.2161, 0.2985], ["Zr", "2a", 0, 0, 0.6564], ["Se", "2b", 0.5, 0, 0.4603], ["Se", "2b", 0.5, 0, 0.8641], ["Se", "4d", 0, 0.2028, 0.1614]], "relaxed_in": "r²SCAN", "before_relaxation": {"source": "a calculated one from the Alexandria database", "space_group": "Amm2", "cell": {"a": 3.963, "b": 8.879, "c": 9.677}, "sites": [["Cu", "2a", 0, 0, 0], ["Cu", "4e", 0.5, 0.2161, 0.2992], ["Zr", "2a", 0, 0, 0.66], ["Se", "2b", 0.5, 0, 0.4626], ["Se", "2b", 0.5, 0, 0.8657], ["Se", "4d", 0, 0.2028, 0.1622]]}}, "notes_on_the_results": {"notes": ["Through its 4 Se, Cu1 shares an edge with 1 Zr, and corners with 10 Cu (Cu–Se–Cu 98 to 114°) and 4 Zr. Through its 4 Se, Cu2 shares edges with 2 Zr, and corners with 8 Cu (Cu–Se–Cu 98 to 152°) and 2 Zr. Through its 6 Se, Zr shares edges with 5 Cu and 2 Zr, and corners with 8 Cu.", "No lower state came from starting with parallel or opposed spins."]}, "run_times": {"relaxation_and_ground_state": ["The learned potential PET-MAD, first guess at the structure, which DFT may not use (8 atoms): 10 s on 4 vCPUs (Intel Xeon).", "r²SCAN single point, 8 runs (8 atoms): from 15 s (192 k-points, light settings) to 40 s (576 k-points) on 4 vCPUs (Intel Xeon), summing to 3.6 min.", "r²SCAN single point, 3 runs (16 atoms, 96 k-points, spin-polarised, light settings): 16 to 30 s each on 16 vCPUs (Intel Xeon), summing to 63 s.", "r²SCAN relaxation (8 atoms, 252 k-points, 5 steps): 18 s on 16 vCPUs (Intel Xeon).", "r²SCAN single point with band energies (8 atoms, 252 k-points, bands at 216 k-points): 18 s on 16 vCPUs (Intel Xeon).", "Together these used 41 vCPU-minutes."]}}